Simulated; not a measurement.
{"formula": "CuAuIn", "space_group": "Imma", "property": "Bader charges", "method": {"name": "r²SCAN, with Bader's analysis of the density", "program": "our DFT code", "known_error": "In our tests on over 100 crystals, our DFT code's and VASP's mean charges of an element differed by 0.01 e in the median, and by about 0.3 e at most, in perchlorates, where our DFT code's match a calculation with all the electrons."}, "notes": ["A Bader charge is not an oxidation state: in a salt it's usually smaller, and in an alloy it also counts how the atoms share the space.", "Our own script averages the atoms' charges, and gives any maximum of the density on a bond between two like atoms of a non-metal or metalloid to those atoms.", "Electrons between the atoms, as in an electride, count as an atom's unless the density has a maximum there.", "The values leave out spin–orbit coupling."], "values": {"mean_charges_e": {"Cu": 0.09, "Au": -0.66, "In": 0.57}, "mean_basin_volumes_Å3": {"Cu": 13.0, "Au": 20.3, "In": 18.8}}, "structure": {"cell": {"a": 5.238, "b": 5.499, "c": 7.235}, "sites": [["Cu", "4c", 0.25, 0.25, 0.25], ["Au", "4a", 0, 0, 0], ["In", "4e", 0, 0.25, 0.6161]], "relaxed_in": "r²SCAN", "starting_structure": "a calculated one from the Alexandria database"}, "ground_state": {"method": "r²SCAN", "program": "our DFT code", "energy_above_hull_meV_per_atom": 123, "magnetic_order": "none"}, "notes_on_the_results": {"notes": ["The remaining notes are on the crystal's structure and ground state.", "The crystal's relaxation began in space group C2/c with 6 atoms in the primitive cell, and ended within 0.03 Å of the higher symmetry of space group Imma."]}, "run_times": {"this_property": ["Our DFT code, r²SCAN single point with Bader charges (6 atoms, 10×10×10 k-mesh): 46 s on 4 vCPUs (Intel Xeon)."]}}